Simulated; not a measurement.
{"what": "The least recoil energy that knocks SiF₃ off a surface, as in sputtering and in the ion step of plasma atomic layer etching", "surface": "Si₀.₅Ge₀.₅(100)-(2×1), with one H on each dimer atom, then modified (H replaced by F: 6 in the cell, or 4.9 per nm²)", "kick": "It's given to the group SiF₃, led by its Si, along the outward normal. All its atoms get the same velocity, whereas a real collision usually hits one. Of a recoil of the Si alone, only 33% would be the motion of the group as a whole, so its threshold could be quite different.", "series": "Other records change the material, its ending, the modifier, its coverage, the kicked atoms or the angle.", "method": "Born–Oppenheimer molecular dynamics in plane-wave PAW DFT, with r²SCAN in VASP, a cutoff of 400 eV and no dipole correction. It has a shifted 2×2 mesh, Gaussian smearing of 0.08 eV, whose free energy it follows, and the PAW files F, Ge, H and Si.", "search": "The kicked atoms are given one common velocity, and the rest start still, at 0 K. Velocity Verlet moves them on VASP's forces, with no thermostat and a time step that keeps each move under about 0.1 Å. As bonds stretch, the electrons are solved again from spin-polarised starts, and a lower state is taken. A trial near the threshold then goes back to about where that state became the lower. The energy that it still gains is added to the outward motion of the kicked atoms and their ligands. A trial ends once the leading atom has turned back, or has come clear, with whatever it carries, by 2.5 Å more than the covalent radii's sum and at least 4 Å, or by 0.8 Å less once it's over the whole slab and pulled by under 0.2 eV/Å. One that does neither in 1.6 ps or 700 steps, or that nears the slab's next image, counts as not leaving. One that is clear counts as leaving if it has energy to spare. That is its kinetic energy along the normal, less the binding that remains and the numerical drift of the total energy, of which a hot molecule, or one with atoms that weren't kicked, is charged only its rise's share. The binding comes from the slab and the fragment calculated apart, each neutral and as it stands. Kicks are tried until one that takes it off and one that doesn't lie within 6%. That assumes that a stronger kick never does less, which can fail where the atom runs into others or can take them with it. Where that seemed likely, a weaker kick was tried too.", "limits": "This is one site and one direction, and counts only the first flight. What leaves is taken to be neutral, and the electrons stay in their lowest state that was found. Their total spin is free to change, which a real flight may be too quick for, and would then cost more. There are no vibrations, which would spread the threshold, and no spin–orbit coupling, which would lower it for a heavy open-shell atom. It isn't the ion energy at which sputtering begins, since an ion passes on only part of its energy, and that has to be turned outwards.", "check_against_measurements": "Three thresholds in r²SCAN were checked against electron-beam damage. A threshold's largest part is the energy to free an atom, which was checked by 24 elements' cohesive energies, without zero-point or spin–orbit terms. In r²SCAN those are a mean of 0.36 eV (6%) off, and the differences between elements 0.51 eV (25%), of which 94% have the right sign. The three thresholds meet the marks that were set beforehand, and those differences miss theirs, of 20%. Neither check has a surface of this sort, so it's unchecked.", "slab": "F₆Ge₂₈H₁₈Si₂₈, over 122 Å². The slab was cut from the bulk crystal, with 7 atomic layers and an H-capped back. The lowest 2 layers and their H are held. Of the surface before its modification: The alloy is one random arrangement, with each layer half Ge and every dimer Si–Ge, whereas Ge gathers at a real face. The modified layer is the lowest, in r²SCAN+rVV10 in our DFT code, of those that learned potentials proposed after 7,932 trial structures. A plasma leaves a layer that is less ordered, and often thicker. Its lattice is r²SCAN+rVV10's, from our DFT code. Its free atoms were relaxed in r²SCAN in VASP, to a largest force of 0.04 eV/Å.", "threshold_in_r²SCAN": {"eV": 3.94, "between_eV": [3.845, 4.057], "found": "where the spare energy vanishes, by interpolation", "the_Si_leaves_just_above_it_as": "SiF₃", "ratio_to_the_frozen_removal_energy": 1.36}, "the_kicked_atoms": {"about": "In r²SCAN, before the kick. Bonds are judged by distance, up to 1.25 times the covalent radii's sum, but none is counted between a compound's cations, and only one for an H on a non-metal. Bader's charges scatter by about 0.1 e between like atoms, and divide a bond between the host's own atoms unreliably.", "kicked_mass_Da": 85.1, "depth_of_the_Si_under_the_highest_atom_Å": 0.89, "bonds_to_the_rest_Å": {"Si–Ge": [2.35]}, "bonds_within_the_group_Å": {"Si–F": [1.58, 1.58, 1.59]}, "Bader_charges_e": {"the_kicked_Si": 2.49, "the_whole_group": -0.02, "mean_of_the_atoms_that_hold_it": {"Ge": -0.28}}, "the_slab's_gap_on_these_k_points_eV": 0.64}, "frozen_removal_energy": {"about": "The energy to take the kicked atoms far away with every atom frozen, theirs and the slab's, as single points on the r²SCAN structure. The slab and the free atoms are each neutral, and each the lowest that a few starting spins led to. The other methods start from r²SCAN's electronic states, and only rVV10 has long-range dispersion. Nothing relaxes, so it's more than a desorption energy.", "eV": {"r²SCAN": 2.89, "r²SCAN+rVV10": 3.06, "PBEsol": 2.92, "RPBE": 2.48, "HSE06": 2.88}, "the_methods": "agree that it costs energy", "spread_eV": 0.58, "spread_%_of_r²SCAN's": 20.0, "moments_in_r²SCAN_μB": {"free SiF₃": 1, "the slab that is left": 1.0}}, "trials_in_r²SCAN": [{"kick_eV": 3.845, "outcome": "SiF₃ comes clear, but would fall back", "after_fs": 246, "steps_calculated": 164, "highest_rise_of_the_group's_centre_Å": 2.78, "kinetic_energy_along_the_normal_eV": 0.02, "binding_that_remains_eV": 0.11, "spare_eV": -0.15, "gained_by_changes_of_spin_state_eV": 0.03, "drift_of_the_total_energy_%_of_the_kick": 1.3}, {"kick_eV": 4.057, "outcome": "SiF₃ leaves", "after_fs": 181, "steps_calculated": 145, "highest_rise_of_the_group's_centre_Å": 2.95, "kinetic_energy_along_the_normal_eV": 0.31, "binding_that_remains_eV": 0.09, "spare_eV": 0.18, "gained_by_changes_of_spin_state_eV": 0.04, "drift_of_the_total_energy_%_of_the_kick": 1.0}, {"kick_eV": 4.346, "outcome": "SiF₃ leaves", "after_fs": 142, "steps_calculated": 99, "highest_rise_of_the_group's_centre_Å": 2.83, "kinetic_energy_along_the_normal_eV": 0.74, "binding_that_remains_eV": 0.14, "spare_eV": 0.54, "gained_by_changes_of_spin_state_eV": 0.04, "drift_of_the_total_energy_%_of_the_kick": 1.5}], "the_slowest_flight_that_left": {"about": "In r²SCAN, after the kick of 4.057 eV. The rise, the kinetic energy and the pull are along the normal, for the centre of mass of the kicked atoms with any ligands that hung on them, less any that have broken away. Their moment is that within the PAW spheres, which hold only part of it.", "columns": ["fs", "rise_Å", "kinetic_energy_eV", "the_cell's_potential_energy_eV", "pull_back_eV_per_Å", "moment_μB"], "rows": [[17.8, 0.52, 3.42, 0.6, 1.8, 0.0], [37.3, 1.02, 2.45, 1.42, 2.01, 0.0], [59.8, 1.5, 1.57, 2.12, 1.72, 0.0], [91.3, 2.01, 0.83, 2.82, 1.03, 0.3], [133.3, 2.5, 0.46, 3.32, 0.54, 0.4]], "hardest_pull_eV_per_Å": 2.04, "at_a_rise_of_Å": 0.8, "as_SiF₃_comes_clear": {"angle_from_the_normal_deg": 29, "kinetic_energy_of_its_sideways_motion_eV": 0.1, "kinetic_energy_of_its_rotation_and_vibration_eV": 0.06, "kinetic_energy_of_the_slab_eV": 0.17, "largest_move_of_an_atom_of_the_slab_Å": 0.68}}, "tests_of_the_method": {"The frozen removal energy in r²SCAN on a Γ-centred 3×3 mesh": {"eV": 2.89, "difference_eV": 0.0, "difference_%": 0.0}}, "structure": {"about": "In Å, with atoms counted from 0.", "cell": [[11.067, 0.0, 0.0], [0.0, 11.067, 0.0], [0.0, 0.0, 26.1]], "symbols": ["Si", "Si", "Ge", "Si", "Ge", "Si", "Ge", "Ge", "Ge", "Si", "Ge", "Si", "Si", "Si", "Ge", "Ge", "H", "H", "H", "H", "H", "H", "H", "H", "H", "H", "H", "H", "H", "H", "H", "H", "Si", "Ge", "Ge", "Si", "Ge", "Si", "Si", "Ge", "Si", "Ge", "Si", "Ge", "Si", "Ge", "Ge", "Si", "Ge", "Si", "Si", "Ge", "Si", "Ge", "Ge", "Si", "Si", "Si", "Ge", "Ge", "Si", "Si", "Ge", "Si", "Ge", "Ge", "Si", "H", "F", "F", "Si", "Ge", "Ge", "Si", "Ge", "H", "F", "F", "F", "F"], "positions": [[8.3, 5.533, 2.959], [0.0, 8.3, 2.959], [8.3, 0.0, 2.959], [0.0, 2.767, 2.959], [2.767, 5.533, 2.959], [5.533, 8.3, 2.959], [2.767, 0.0, 2.959], [5.533, 2.767, 2.959], [9.683, 4.15, 4.343], [1.383, 6.917, 4.343], [9.683, 9.683, 4.343], [1.383, 1.383, 4.343], [4.15, 4.15, 4.343], [6.917, 6.917, 4.343], [4.15, 9.683, 4.343], [6.917, 1.383, 4.343], [7.483, 4.721, 2.046], [9.133, 6.326, 2.044], [0.831, 9.102, 2.049], [10.237, 7.505, 2.044], [7.467, 10.225, 2.018], [9.121, 0.841, 2.006], [10.257, 1.954, 2.036], [0.807, 3.582, 2.037], [3.584, 6.371, 2.0], [1.93, 4.685, 2.029], [6.342, 9.119, 2.042], [4.724, 7.488, 2.036], [1.928, 10.234, 2.017], [3.598, 0.842, 2.015], [6.372, 3.599, 2.017], [4.704, 1.916, 2.021], [0.046, 5.542, 5.712], [2.773, 8.255, 5.745], [11.052, 0.049, 5.757], [2.721, 2.808, 5.693], [5.568, 5.502, 5.715], [8.261, 8.301, 5.709], [5.536, 11.046, 5.722], [8.334, 2.739, 5.794], [1.368, 4.176, 7.129], [4.212, 6.882, 7.198], [1.383, 9.685, 7.023], [4.096, 1.358, 7.026], [6.952, 4.15, 7.107], [9.68, 6.92, 7.049], [6.879, 9.668, 7.177], [9.7, 1.4, 7.238], [2.754, 5.531, 8.63], [5.542, 8.26, 8.66], [2.711, 10.987, 8.386], [5.524, 2.75, 8.401], [8.29, 5.562, 8.418], [11.073, 8.388, 8.469], [8.3, 11.057, 8.64], [0.029, 2.813, 8.533], [7.054, 6.886, 9.924], [3.879, 9.523, 9.825], [6.764, 1.374, 9.986], [-0.469, 6.509, 10.781], [9.653, 9.601, 9.986], [6.077, 5.098, 11.138], [8.668, 7.944, 11.497], [4.816, 0.303, 11.112], [7.77, 3.324, 11.213], [1.772, 7.388, 9.982], [0.032, 11.06, 11.103], [5.714, 5.472, 12.533], [1.005, 10.233, 12.083], [5.212, -0.048, 12.635], [13.436, 2.819, 13.23], [4.229, 4.084, 9.972], [9.698, 4.27, 9.903], [1.41, 1.332, 9.757], [3.197, 2.159, 11.127], [8.162, 2.985, 12.663], [-0.809, 12.054, 12.053], [12.798, 1.65, 14.084], [14.561, 3.496, 14.118], [12.296, 3.915, 13.043]], "held_atoms": [0, 1, 2, 3, 4, 5, 6, 7, 8, 9, 10, 11, 12, 13, 14, 15, 16, 17, 18, 19, 20, 21, 22, 23, 24, 25, 26, 27, 28, 29, 30, 31], "kicked_atoms": [70, 77, 78, 79], "direction_of_the_kick": [0, 0, 1], "moves_of_over_0.2_Å_by_the_end_of_the_trial_at_4.057_eV": {"Si 50": [-0.01, 0.1, 0.18], "Ge 51": [-0.14, 0.02, 0.17], "Si 63": [-0.02, 0.03, 0.27], "F 68": [-0.1, -0.02, 0.18], "F 69": [0.15, -0.19, 0.15], "Si 70": [0.28, -0.27, 2.95], "Ge 71": [-0.11, -0.04, 0.28], "Si 73": [0.12, 0.12, 0.32], "Ge 74": [0.0, 0.11, 0.67], "F 77": [0.66, -0.58, 2.57], "F 78": [0.62, -0.55, 2.49], "F 79": [0.36, -0.37, 3.78]}}, "run_times": ["r²SCAN relaxation in VASP (80 atoms): 1,221 s on 32 vCPUs (AMD EPYC).", "single point in VASP (r²SCAN), 7 runs (76 to 80 atoms): 83 to 643 s each on 32 vCPUs (AMD EPYC, Intel Xeon).", "single points of a free atom or molecule in VASP, in several spin states (r²SCAN), 4 runs (4 atoms): 37 to 84 s each on 16 vCPUs (AMD EPYC, Intel Xeon).", "a leg of a r²SCAN trajectory in VASP, 10 runs (80 atoms): 1,146 to 5,650 s each on 32 vCPUs (AMD EPYC, Intel Xeon).", "single points in VASP (r²SCAN, r²SCAN+rVV10, PBEsol, RPBE), 2 runs (76 to 80 atoms): 199 to 305 s each on 32 vCPUs (AMD EPYC).", "single points of a free atom or molecule in VASP, in several spin states (r²SCAN, r²SCAN+rVV10, PBEsol, RPBE) (4 atoms): 101 s on 16 vCPUs (Intel Xeon).", "r²SCAN single point in VASP, with Bader's charges by critic2 (80 atoms): 146 s on 32 vCPUs (AMD EPYC).", "single points in VASP (r²SCAN, HSE06), 2 runs (76 to 80 atoms): 1,131 to 1,681 s each on 32 vCPUs (Intel Xeon).", "single points of a free atom or molecule in VASP, in several spin states (r²SCAN, HSE06) (4 atoms): 176 s on 16 vCPUs (Intel Xeon)."]}